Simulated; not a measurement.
{"property": "binding energies and charge levels of a defect pair", "host": "rutile SnO₂", "formula": "SnO2", "space_group": "P4_2/mnm", "defect": "F on a site of O next to Sb on a site of Sn", "symbol": "F_O–Sb_Sn", "method": "The defects' values and the gaps are calculated by DFT, and not measured. The main ones are the hybrid HSE06's, with PBE0's and r²SCAN's beside them where those were obtained. The program is the DFT code, a plane-wave PAW code, at 420 eV, with one mean-value k-point in each supercell. In every functional the cell is held at r²SCAN's lattice, and the host's sites and the distances between them are r²SCAN's. At each charge r²SCAN relaxed many starts in the small cell (sites, bonds made or broken, spins and random moves), and the best of those in the main cell. HSE06 then relaxed the best few at the charges that might be stable, with further starts where a carrier might settle on one atom. PBE0, whose gap is wider, relaxed HSE06's lowest states again. Charged cells have Kumagai and Oba's correction (Phys. Rev. B 89, 195205), by our own code, with the static permittivity. Band edges are the perfect crystal's in the same functional, a hybrid's from a coarse mesh plus r²SCAN's change to a fine one, and they aren't shifted to the measured gap. As a check of the size, r²SCAN's lowest structures were relaxed again in the large cell. There is no spin–orbit coupling, dispersion term or vibrational energy. Each run's spin is collinear and fixed. Open shells with no net spin were tried only on dangling bonds in a covalent crystal, or where some moments had turned over by themselves. Holes on separate anions were mostly tried only with parallel spins, so their net spin is undecided.", "known_error": "Against 60 measured levels of pairs, most of them in Si and none a deep one in an oxide, this method's HSE06 missed by 0.09 eV on average and by at most 0.42, so close levels or spins may be in the wrong order, and 14 of the 60 came out metastable or at or beyond a band's edge. Against 18 measured binding energies HSE06 missed by 0.21 eV on average and by at most 0.74, nearly always binding too strongly. Other functionals' values weren't checked against measurements. Levels in wide-gap oxides and nitrides are probably less sure, since they move with the share of exact exchange. The large cell moved about 95% of r²SCAN's levels and bindings by 0.09 eV or less, though it tends to move a layered host's further. Searching 61 defects again, with three times the random moves, found a lower state in HSE06 for 5 of them, by 0.2 to 0.5 eV, and at 7 of 183 stable charges.", "definitions": "The two parts are nearest neighbours of their kinds of site, and an interstitial lies beside its partner or on an atom beside it. A binding energy is the separate parts' energy less the pair's, so it's positive where they attract. At a fixed charge the parts share it in the cheapest way that their counted states allow, which may leave a hole (h⁺) or an electron (e⁻) to the crystal. At a given Fermi level each has its own stable charge, and electrons come and go at that level. A neutral defect is the lowest of its neutral state and its charged ones with their carriers given to the crystal, at the band's edge or self-trapped. Each charge has the lowest sites, shape and spin that were found for it, so a level may join states on unlike sites. Levels are thermodynamic. Stable charges, structures and unlabelled values are HSE06's. A level at or just beyond an edge is of a localised state, and may lie inside the real gap, above all where HSE06's is too narrow. Another functional's values are for the same charges, from its own valence band, and may lie outside its own gap. They're left out where no such state was obtained in it, or its lowest isn't counted. A state isn't counted if a carrier has over 30% of its weight spread on the far half of the atoms, so shallow, hydrogen-like levels are missing, and such a donor or acceptor shows as charged across the gap. Nor is one in which the host breaks down at an extreme charge, by joining its anions with more holes than the parts bring or by further atoms leaving their sites, though most that have a milder charge's shape do count, as do most pairs with v_O at +2. Such states weren't searched in full. A state's energy is its cell's less the perfect cell's, with its electrons exchanged at the valence band's top and no reservoir for its atoms. Its nearest atoms are in Å from its middle. An atom's moment is the spin in its share of the cell, which can be a neighbour's dangling bond's. A small v is a vacancy.", "notes_with_values_in_HSE06_unless_they_name_another_method": [], "band_gap_eV": {"HSE06": 2.84, "PBE0": 3.55, "r2SCAN": 1.77}, "binding_energies": {"at_fixed_charge": [{"reaction": "F_O(+1) + Sb_Sn(+1) → F_O–Sb_Sn(+2)", "binding_eV": {"HSE06": -0.62, "PBE0": -0.62, "r2SCAN": -0.63, "r2SCAN_in_the_large_cell": -0.63}}], "by_fermi_level_in_HSE06": [{"fermi_level": "the valence band's top", "reaction": "F_O(+1) + Sb_Sn(+1) → F_O–Sb_Sn(+2)", "binding_eV": {"HSE06": -0.62}}, {"fermi_level": "mid-gap", "reaction": "F_O(+1) + Sb_Sn(+1) → F_O–Sb_Sn(+2)", "binding_eV": {"HSE06": -0.62}}, {"fermi_level": "the conduction band's bottom", "reaction": "F_O(+1) + Sb_Sn(+1) → F_O–Sb_Sn(+2)", "binding_eV": {"HSE06": -0.62}}], "between_neutral_defects_in_HSE06": {"binding_eV": {"HSE06": -0.62}, "with_their_carriers_in_the_crystal": ["F_O–Sb_Sn(+2)", "F_O(+1)", "Sb_Sn(+1)"]}, "further_apart_in_r2SCAN": {"charge": 2, "about": "Some pairings beyond nearest neighbours, on the nearest pair's kinds of site, each relaxed once at its spin, with no search. A negative energy means that it's bound more strongly.", "pairings": [{"sites_apart_Å": 3.61, "energy_above_the_nearest_pair_eV": {"r2SCAN": -0.32}}, {"sites_apart_Å": 3.81, "energy_above_the_nearest_pair_eV": {"r2SCAN": -0.27}}, {"sites_apart_Å": 4.26, "energy_above_the_nearest_pair_eV": {"r2SCAN": -0.37}}, {"sites_apart_Å": 4.26, "energy_above_the_nearest_pair_eV": {"r2SCAN": -0.36}}, {"sites_apart_Å": 4.67, "energy_above_the_nearest_pair_eV": {"r2SCAN": -0.27}}, {"sites_apart_Å": 4.83, "energy_above_the_nearest_pair_eV": {"r2SCAN": -0.35}}, {"sites_apart_Å": 4.83, "energy_above_the_nearest_pair_eV": {"r2SCAN": -0.34}}]}}, "stable_charges_in_HSE06": [2], "charge_transition_levels": [], "levels_at_or_just_beyond_an_edge_in_HSE06": [{"transition": "(+2/0)", "above_valence_band_eV": {"HSE06": 2.89, "PBE0": 3.28, "r2SCAN": 2.01}, "below_conduction_band_in_HSE06_eV": -0.05, "below_conduction_band_in_PBE0_eV": 0.27}], "parts_alone": {"F_O": {"stable_charges_in_HSE06": [1], "charge_transition_levels": []}, "Sb_Sn": {"stable_charges_in_HSE06": [1], "charge_transition_levels": []}}, "states": [{"method": "HSE06", "charge": 2, "stable_for_fermi_levels_eV": [0.0, 2.84], "net_spin_μB": 0, "structure": "One Sb lies on a 6-fold site of Sn, with 5 O at 1.92 to 1.97 Å and 1 F at 2.14 Å. One F lies on a 3-fold site of O, with 1 Sb at 2.14 Å, 2 Sn at 2.27 Å and 9 O at 2.65 to 2.92 Å. Those two atoms are 2.14 Å apart.", "energy_eV": {"HSE06": -705.307}, "of_which_Kumagai_Oba_correction_eV": 0.626, "nearest_atoms": ["Sb -0.76 -0.76 0.00", "F 0.76 0.76 0.00", "O -2.12 -2.12 0.00", "O 0.27 -1.52 -1.50", "O 0.27 -1.52 1.50", "O -1.53 0.26 1.50", "O -1.53 0.26 -1.50", "Sn 1.83 1.83 -1.68", "Sn 1.83 1.83 1.68", "O 2.63 2.64 0.00"], "next_state_found": {"method": "HSE06", "higher_by_eV": {"HSE06": 0.09}, "net_spin_μB": 0, "structure": "One F lies on a 3-fold site of O, with 1 Sb at 2.13 Å, 2 Sn at 2.26 Å and 8 O at 2.54 to 2.92 Å. One Sb lies on a 6-fold site of Sn, with 5 O at 1.94 to 1.98 Å and 1 F at 2.13 Å. Those two atoms are 2.13 Å apart."}}, {"method": "HSE06", "charge": 0, "stable_for_fermi_levels_eV": null, "net_spin_μB": 0, "structure": "One Sb lies on a 6-fold site of Sn, with 5 O at 2.02 to 2.25 Å and 1 F at 2.56 Å. One F lies 0.46 Å from a 3-fold site of O, with 2 Sn at 2.07 Å, 1 Sb at 2.56 Å and 2 O at 2.63 Å. Those two atoms are 2.56 Å apart.", "energy_eV": {"HSE06": -699.535}, "of_which_Kumagai_Oba_correction_eV": 0}], "search": {"charges_tried": [-2, -1, 0, 1, 2], "r2SCAN_relaxations_in_the_small_cell": 187, "r2SCAN_relaxations_in_the_main_cell": 12, "HSE06_relaxations": 4}, "host_crystal": {"lattice": "relaxed in r²SCAN", "primitive_cell_Å": ["0.0000 0.0000 3.2003", "4.7600 0.0000 0.0000", "0.0000 4.7600 0.0000"], "atoms_Å": ["Sn 0.0000 0.0000 0.0000", "Sn 2.3800 2.3800 1.6002", "O 1.4560 1.4560 0.0000", "O 3.3040 3.3040 0.0000", "O 0.9240 3.8361 1.6002", "O 3.8361 0.9240 1.6002"], "static_permittivity_in_r2SCAN_xx_yy_zz": [11.9, 11.9, 9.6], "supercells": {"small": {"atoms": 72, "nearest_image_Å": 9.6}, "main": {"atoms": 120, "nearest_image_Å": 12.4, "matrix": [[-2, 2, -1], [2, -1, -2], [-2, -2, 1]], "k_point": [0.188, -0.23, 0.25]}, "large": {"atoms": 288, "nearest_image_Å": 16.5}}}, "run_times": ["search of many r²SCAN relaxations, four at a time, in the small cell, 9 runs (72 atoms): 299 to 1,164 s each on 16 vCPUs (AMD EPYC).", "r²SCAN relaxation, in the main cell, 20 runs: 31 to 203 s each on 8 vCPUs (AMD EPYC, Intel Xeon).", "HSE06 band edges, in the primitive cell (6 atoms): 9 s on 32 vCPUs (AMD EPYC).", "r²SCAN band edges, in the primitive cell, 2 runs (6 atoms): 8 s each on 32 vCPUs (AMD EPYC).", "HSE06 relaxation, in the main cell, 5 runs: 6 to 9 s each on one H100.", "r²SCAN relaxation, in the large cell, 3 runs: 4 to 8 s each on one H100.", "PBE0 relaxation, in the main cell, 3 runs: 5 to 6 s each on one H100.", "PBE0 band edges, in the primitive cell (6 atoms): 8 s on 32 vCPUs (AMD EPYC)."]}